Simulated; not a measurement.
{"formula": "Cs2Gd2Se3S", "space_group": "P3m1", "property": "Bader charges", "method": {"name": "r²SCAN+rVV10, with Bader's analysis of the density", "program": "our DFT code", "known_error": "In our tests on over 100 crystals, our DFT code's and VASP's mean charges of an element differed by 0.01 e in the median, and by about 0.3 e at most, in perchlorates, where our DFT code's match a calculation with all the electrons."}, "notes": ["A Bader charge is not an oxidation state: in a salt it's usually smaller, and in an alloy it also counts how the atoms share the space.", "Our own script averages the atoms' charges, and gives any maximum of the density on a bond between two like atoms of a non-metal or metalloid to those atoms.", "The remaining notes are on the crystal's structure and ground state.", "The gap in r²SCAN+rVV10 is typically 20 to 30% too narrow, by our tests.", "r²SCAN+rVV10 can choose the wrong magnetic order, or give one to a crystal that really has none."], "structure": {"cell": {"a": 4.215, "c": 16.47}, "sites": [["Cs", "1a", 0, 0, 0], ["Cs", "1b", "1/3", "2/3", 0.4928], ["Gd", "1c", "2/3", "1/3", 0.239], ["Gd", "1c", "2/3", "1/3", 0.7466], ["Se", "1a", 0, 0, 0.3358], ["Se", "1a", 0, 0, 0.6507], ["Se", "1b", "1/3", "2/3", 0.8429], ["S", "1b", "1/3", "2/3", 0.1527]], "relaxed_in": "r²SCAN+rVV10", "starting_structure": "a calculated one from the Open Quantum Materials Database"}, "values": {"mean_charges_e": {"Cs": 0.77, "Gd": 1.89, "Se": -1.32, "S": -1.38}, "mean_basin_volumes_Å3": {"Cs": 36.6, "Gd": 17.6, "Se": 37.1, "S": 33.6}}, "ground_state": {"method": "r²SCAN+rVV10", "program": "our DFT code", "energy_above_hull_meV_per_atom": 3, "magnetic_order": "antiferromagnetic"}, "run_times": {"this_property": ["Our DFT code, r²SCAN+rVV10 single point with Bader charges (16 atoms, 144 k-points, spin-polarised): 78 s on 16 vCPUs (AMD EPYC)."]}}